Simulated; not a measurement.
{"formula": "Au5GaSb", "space_group": "P4/mmm", "property": "orbital make-up of the electronic states", "method": {"name": "r²SCAN, with Löwdin's projections of the states", "program": "our DFT code", "known_error": "In our tests on 61 crystals, our DFT code and VASP agreed within 0.05 eV on a centre and 1 point on a share nine times in ten, but another choice of orbitals often changes a share by 10 to 60% of itself, and typically moves a centre by 0.1 eV, or by 0.3 for an early metal's d and 0.7 for a metal's p."}, "notes": ["Our DFT code projects the states on free atoms' orbitals, made orthogonal by Löwdin's method, and our own script averages over energy, so counts and shares are approximate.", "A shell's centre is the mean energy of the middle 80% of its filled states, over all its element's atoms, and its marks are the means around their 10% and 90% points. Its count includes its share of the bonds, so a formally empty shell has one too.", "Energies are from the Fermi level, and states are counted down to −12 eV, or −17 for Ga 4s, Ga 4p, Sb 5s and Sb 5p. A shell may have gaps between its marks, so its centre is a mean and needn't be a level. Weight in a distant band can pull a mark far out, and the centre too.", "Densities of states are of both spins, and are converged to about 5%, except beside narrow peaks and in dips. Those at the Fermi level are averaged over about 0.1 eV, so beside a steep edge they take in its tail.", "The rest of the states lies in shells that aren't named, such as most elements' outer s, or in no orbital, as between the atoms. Most metals' empty p shells aren't projected on, so their neighbours' counts and shares take in part of that weight.", "These states are calculated without spin–orbit coupling, which would split Au 5d and Sb 5p."], "structure": {"cell": {"a": 4.084, "c": 8.215}, "sites": [["Au", "1a", 0, 0, 0], ["Au", "4i", 0, 0.5, 0.2503], ["Ga", "1c", 0.5, 0.5, 0], ["Sb", "1b", 0, 0, 0.5]], "relaxed_in": "r²SCAN", "starting_structure": "a calculated one from the Alexandria database"}, "values": {"filled_shells": {"Au 5d": {"electrons_per_atom": 9.7, "centre_eV": -4.67, "lower_mark_eV": -6.4, "upper_mark_eV": -2.9}, "Ga 4s": {"electrons_per_atom": 1.5, "centre_eV": -6.29, "lower_mark_eV": -9.4, "upper_mark_eV": -0.8}, "Ga 4p": {"electrons_per_atom": 2.4, "centre_eV": -4.34, "lower_mark_eV": -7.6, "upper_mark_eV": -0.6}, "Sb 5s": {"electrons_per_atom": 1.9, "centre_eV": -9.38, "lower_mark_eV": -11.2, "upper_mark_eV": -2.1}, "Sb 5p": {"electrons_per_atom": 3.4, "centre_eV": -3.81, "lower_mark_eV": -7.0, "upper_mark_eV": -0.6}}, "states_at_the_fermi_level_per_eV_per_atom": 0.31, "mean_states_per_eV_per_atom_in_ranges_from_the_fermi_level": {"−1.5 to 0 eV": 0.4, "−0.3 to 0 eV": 0.31, "0 to 0.3 eV": 0.31, "0 to 1.5 eV": 0.35}, "shares_at_the_fermi_level_percent": {"Sb 5p": 26, "Au 5d": 23, "Ga 4p": 16, "Ga 4s": 7, "Sb 5s": 2, "the rest": 27}, "states_at_the_fermi_level_per_eV_per_atom_of_its_element": {"Au 5d": 0.099, "Ga 4s": 0.14, "Ga 4p": 0.35, "Sb 5s": 0.034, "Sb 5p": 0.56}}, "ground_state": {"method": "r²SCAN", "program": "our DFT code", "energy_above_hull_meV_per_atom": 109, "magnetic_order": "none"}, "notes_on_the_results": {"notes": ["Within 1.5 eV of the Fermi level the density of states, per eV and atom and averaged over about 0.1 eV, is highest (0.49) at −0.95 eV. Within 1.5 eV of the Fermi level it is lowest (0.29) at the lower end of that range."]}, "run_times": {"this_property": ["Our DFT code, r²SCAN single point with density of states (7 atoms, 405 k-points, 2,048-point k-mesh for the density of states): 35 s on 4 vCPUs (AMD EPYC)."]}}